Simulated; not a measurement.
{"formula": "InTe", "space_group": "P-6m2", "property": "effective masses", "method": {"name": "r²SCAN+rVV10 without spin–orbit coupling or phonons, as the bare bands' conductivity masses, averaged over each edge's carriers at 300 K", "program": "The DFT code and BoltzTraP2 26.3.1", "known_error": "In our tests against HSE06 with spin–orbit coupling, r²SCAN's mean masses were 8% off for the electrons of 12 semiconductors and 13% off for the holes of nine, which were mostly too light."}, "notes": ["A carrier's mass is the harmonic mean over directions.", "The distance to the next band is the least at one k-point, among the states within 0.1 eV of the edge.", "Spin–orbit coupling on its heavy atoms can change the masses markedly.", "The remaining notes are on the crystal's structure and ground state.", "Without spin–orbit coupling, a narrow gap in r²SCAN+rVV10 of a compound of Sb, Te, Hg or Tl can be too wide as well as too narrow."], "structure": {"cell": {"a": 4.312, "c": 17.774}, "sites": [["In", "2g", 0, 0, 0.0782], ["In", "2h", "1/3", "2/3", 0.4218], ["Te", "2g", 0, 0, 0.3443], ["Te", "2i", "2/3", "1/3", 0.1558]], "relaxed_in": "r²SCAN+rVV10", "starting_structure": "a guess, made by putting other elements into another crystal's structure, and relaxing or resizing it with learned potentials"}, "values": {"electron_mass_mₑ": 0.28, "electron_masses_by_direction_mₑ": {"in the ab plane": 0.25, "along c": 0.34}, "electron_density_of_states_mass_mₑ": 0.34, "effective_density_of_conduction_states_at_300_K_per_cm3": 4.9e+18, "conduction_bottom_at": "Γ", "distance_to_the_next_conduction_band_eV": 0.11, "hole_mass_mₑ": 0.24, "hole_masses_by_direction_mₑ": {"in the ab plane": 0.99, "along c": 0.097}, "hole_density_of_states_mass_mₑ": 0.44, "effective_density_of_valence_states_at_300_K_per_cm3": 7.4e+18, "valence_top_at": "Γ", "distance_to_the_next_valence_band_eV": 0.94}, "measured": ["Measured on InTe (tetragonal, I4/mcm): electron mass 0.09 m_e.", "Measured on InTe (tetragonal, I4/mcm): hole mass 0.26 m_e.", "Measured on InTe (I4/mcm): hole mass 0.2 m_e (in the basal plane, ARPES).", "Measured on InTe (I4/mcm): hole mass 2 m_e (along c, ARPES)."], "ground_state": {"method": "r²SCAN+rVV10", "program": "dft", "energy_above_hull_meV_per_atom": 0, "magnetic_order": "none"}, "run_times": {"this_property": ["r²SCAN+rVV10 single point with band energies (8 atoms, 98 k-points, bands at 28 k-points): 19 s on 4 vCPUs (AMD EPYC).", "r²SCAN+rVV10 single point with band energies, 5 runs (8 atoms, 98 k-points): from 13 s (bands at 85 k-points) to 28 s (bands at 320 k-points) on 16 vCPUs (AMD EPYC), summing to 86 s.", "BoltzTraP2, band interpolation and Boltzmann transport (8 atoms, 3 bands, 339 irreducible k-points): 22 s on 4 vCPUs (Intel Xeon).", "Together these used 26 vCPU-minutes."]}}